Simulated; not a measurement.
{"formula": "LiCr2VO6", "space_group": "R3", "property": "magnetic ground state among collinear orders", "method": {"name": "r²SCAN+U (U = 1 eV on Cr and 1 eV on V)", "program": "dft", "known_error": "On oxides and halides with a U in our tests, it told rightly whether a magnet has a net moment or is an antiferromagnet in 158 of 184, missed measured ordered moments by 0.3 μB on average, and gave an order to 10 of 11 that really have none. Its competing phases and elements may have used any of our builds. Put on one zero, their energies agreed within 0.13 meV per atom in nine of ten, but about one magnetic run in fifty ended in another state."}, "notes": ["The moments are spins alone, and a site's is that within a sphere whose radius is about 0.4 of its atom's shortest bond.", "A label such as Cr1 counts that element's sites, in the structure's order.", "In our tests on oxides, the gap in r²SCAN with a U missed measured ones by 0.5 eV on average, and was about as often too wide as too narrow."], "caution": "Some of these results are doubtful; see the notes after them.", "values": {"magnetic_order": "ferromagnetic", "kind_of_order_is_decided_in_this_method": true, "net_moment_μB_per_formula_unit": 6.0, "magnetisation_T": 0.73, "site_moments_μB": {"Cr1": 2.35, "Cr2": 2.4, "V": 0.24, "O1": -0.04}, "list_of_orders": [{"order": "parallel spins", "energy_meV_per_magnetic_atom": 0}, {"order": "spins opposed in all of the Cr1–Cr2 pairs at 3.62 Å and none at 3.68 Å", "energy_meV_per_magnetic_atom": 6.6}, {"order": "spins opposed in 1/3 of the Cr1–Cr2 pairs at 3.62 Å and 1/3 at 3.68 Å", "energy_meV_per_magnetic_atom": 13.0}, {"order": "spins opposed in 2/3 of the Cr1–Cr2 pairs at 3.62 Å and 1/3 at 3.68 Å", "energy_meV_per_magnetic_atom": 14.3}]}, "structure": {"cell": {"a": 4.945, "c": 13.608}, "sites": [["Li", "3a", 0, 0, 0], ["Cr", "3a", 0, 0, 0.2236], ["Cr", "3a", 0, 0, 0.7201], ["V", "3a", 0, 0, 0.5207], ["O", "9b", 0.0111, 0.3333, 0.1331], ["O", "9b", 0.0501, 0.6834, 0.2904]], "relaxed_in": "r²SCAN+U (U = 1 eV on Cr and 1 eV on V)", "starting_structure": "a calculated one from the Alexandria database"}, "ground_state": {"method": "r²SCAN+U", "program": "dft", "energy_above_hull_meV_per_atom": 56}, "notes_on_the_results": {"notes": ["By their coarse meshes of k-points, the list's energies can be several meV off.", "This is the lowest state found from nine collinear starts. The list's distances and energies, per Cr, are from rougher runs with fewer k-points, on the structure relaxed from parallel spins. With the two compared states relaxed and with the full k-points, the best other state of short period (spins opposed in 1/3 of the pairs at 3.62 Å and 1/3 at 3.68 Å) lies 12.4 meV per Cr higher. An order that turns over less often, as with two layers up and two down, or unevenly, as with one spin in four, lies closer to parallel spins, at +5.0 meV per Cr with the full k-points, but isn't counted as the best other state. The list leaves out further states, from +16.0 up."]}}